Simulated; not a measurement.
{"formula": "ScAu3", "space_group": "Pmmn", "property": "electron–phonon coupling and superconductivity", "method": {"name": "Harmonic phonons and their coupling to the electrons by linear response in r²SCAN, without spin–orbit coupling, and then the isotropic Eliashberg equations, with an assumed μ* of 0.13, the conventional value (arXiv:cond-mat/9604124), which we take at the phonons' root mean square energy", "program": "dft", "known_error": "In our tests on 39 superconductors it gave 0.3 to 5.5 times the measured transition temperature, and typically 1.3 times, on 20 its λ was typically 1.5 times the value inferred from experiment, and a few metals that hardly superconduct, or don't, got transitions of up to 12 K."}, "notes": ["The mesh of phonons stands for a supercell 11 Å wide. The electrons' smearing of 0.4 eV, with which the phonons were calculated, can hide a weak charge-density wave. For the sums over the Fermi surface, the phonons and their coupling were interpolated onto a much denser mesh.", "Spin–orbit coupling is left out, which may matter with Au.", "A transition temperature of zero means that none was found down to 0.1 K."], "caution": "Some of these results are doubtful; see the notes after them.", "structure": {"origin_choice": 2, "cell": {"a": 4.861, "b": 5.894, "c": 5.01}, "sites": [["Sc", "2a", 0.25, 0.25, 0.1549], ["Au", "2b", 0.25, 0.75, 0.1563], ["Au", "4e", 0.25, 0.5022, 0.6618]], "relaxed_in": "r²SCAN", "starting_structure": "a calculated one from the Materials Cloud three-dimensional crystals database, as copied in the data set Massive Atomic Diversity"}, "values": {"electron_phonon_coupling_lambda": 0.29, "lambda_by_the_element_that_moves": {"Sc": 0.07, "Au": 0.22}, "three_lowest_branches_share_of_lambda_percent": 24, "most_strongly_coupled_share_of_the_zone_that_gives_half_of_lambda_percent": 45, "superconducting_temperature_K": 0.0, "superconducting_temperature_at_other_mu_star_K": {"0.10": 0, "0.16": 0}, "superconducting_temperature_anisotropic_K": 0.0, "sommerfeld_coefficient_with_phonon_enhancement_mJ_per_K2_per_mol_of_formula_units": 4.5, "states_of_both_spins_at_fermi_level_per_eV_per_atom": 0.37, "plasma_energy_eV": 4.8, "root_mean_square_fermi_speed_1e6_m_per_s": 0.66, "coupling_weighted_logarithmic_mean_phonon_energy_meV": 10, "coupling_weighted_root_mean_square_phonon_energy_meV": 14, "lambda_times_mean_square_phonon_energy_meV2": 60, "phonon_energy_below_which_half_of_lambda_lies_meV": 9.0, "highest_phonon_energy_meV": 27}, "ground_state": {"method": "r²SCAN", "program": "dft", "energy_above_hull_meV_per_atom": 10, "magnetic_order": "none"}, "notes_on_the_results": {"notes": ["With an eighth of the points on the mesh for the Fermi surface, λ comes out within 1%. The full mesh's density of states is within 3% of the converged one. The phonons' own mesh wasn't refined. At q = (0, 0.5, 0), q = (0, 0.5, 0.5), q = (0.5, 0.5, 0) and q = (0.5, 0.5, 0.5) in the reciprocal axes of the cell that is given, where a distortion would double the primitive cell, the phonons are merely interpolated, so an instability there could be missed.", "The remaining notes are on the crystal's structure and ground state.", "Learned potentials relaxed some other structures of this formula and put them higher, and DFT didn't calculate them, so one may still be lower."]}, "run_times": {"this_property": ["r²SCAN single point, 2 runs (8 atoms): 9 s (72 k-points) and 33 s (588 k-points) on 4 vCPUs (Intel Xeon).", "r²SCAN relaxation (8 atoms, 256 k-points, 4 steps): 17 s on 16 vCPUs (Intel Xeon).", "r²SCAN DFPT electron–phonon coupling with its ground state, Boltzmann resistivity and Eliashberg equations (8 atoms, 216 k-points, 8-point q-mesh, 4,096-point fine k- and q-mesh): 19 min on 60 vCPUs (AMD EPYC).", "Together these used 19 vCPU-hours."]}}